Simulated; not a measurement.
{"material": "amorphous Bi₅₅Zr₂₃Ta₂₂ oxide", "nominal_atomic_percent": {"Bi": 19.4, "O": 64.73, "Ta": 7.76, "Zr": 8.11}, "how_its_cells_were_made": "The learned potential PET-MAD-S 1.6 cooled 6 melts of about 101 atoms (starting temperature 3600 to 4500 K) at 79 to 99 K/ps, with its pressure corrected to DFT's, to 45% of their starting temperature, and then to 300 K in a few ps. VASP, in r²SCAN+rVV10 without spin, then relaxed each glass's atoms and volume at 0 K. Springs kept the hot anions from pairing. So fast a quench leaves more disorder than a real glass has, and the composition may really crystallise or unmix.", "cell": "Number 4 of 6. One cell's values scatter about the glass's.", "atoms_in_the_cell": {"Bi": 20, "O": 66, "Ta": 8, "Zr": 8}, "structure": {"method": "A learned potential's quench, last relaxed in r²SCAN+rVV10 by our DFT code.", "cubic_cell_side_angstrom": 11.62, "positions_angstrom": {"Bi": [[1.78, 0.32, 11.07], [7.6, 1.26, 7.17], [7.72, 2.94, 10.51], [2.1, 6.98, 10.96], [10.74, 7.24, 6.43], [2.09, 2.77, 8.72], [3.21, 1.66, 5.39], [10.8, 0.19, 5.83], [4.43, 9.84, 1.42], [5.01, 9.74, 5.92], [4.25, 3.6, 0.02], [8.79, 3.58, 5.36], [11.47, 3.29, 0.22], [5.59, 4.2, 4.3], [9.19, 0.79, 2.59], [6.11, 6.54, 10.95], [5.82, 1.13, 2.66], [2.83, 7.3, 7.47], [10.14, 6.68, 11.33], [6.86, 6.86, 7.28]], "O": [[1.71, 2.51, 10.91], [9.79, 3.43, 3.43], [5.22, 6.32, 3.85], [8.81, 2.88, 0.71], [2.66, 8.45, 5.7], [0.18, 8.26, 10.63], [7.21, 11.21, 3.08], [2.06, 10.75, 4.41], [3.53, 3.73, 4.73], [4.14, 5.94, 0.11], [10.33, 6.5, 8.43], [0.74, 3.85, 2.07], [2.58, 6.03, 3.76], [7.63, 6.14, 1.37], [8.77, 8.9, 6.58], [7.15, 2.73, 2.84], [9.7, 9.56, 9.27], [3.48, 5.38, 6.77], [6.45, 8.78, 4.47], [6.21, 4.66, 6.39], [1.11, 6.25, 6.55], [3.82, 2.66, 7.2], [4.51, 7.77, 9.59], [1.92, 1.89, 3.56], [6.95, 10.58, 6.43], [3.15, 8.96, 11.62], [5.03, 7.84, 6.82], [0.31, 5.03, 4.29], [5.43, 7.55, 1.67], [10.19, 5.22, 1.49], [3.36, 8.53, 2.92], [4.63, 10.49, 8.24], [9.78, 10.43, 1.85], [7.22, 11.55, 8.89], [1.35, 3.31, 5.78], [3.38, 1.1, 9.5], [0.13, 8.93, 7.45], [11.54, 3.84, 8.96], [5.76, 1.73, 11.27], [0.38, 0.97, 0.99], [0.26, 11.35, 9.57], [7.14, 8.52, 8.76], [10.56, 2.37, 5.72], [8.72, 8.32, 3.35], [2.11, 6.65, 1.45], [9.03, 4.8, 10.1], [5.24, 1.44, 4.66], [0.74, 9.81, 2.51], [10.91, 7.58, 1.6], [4.98, 10.64, 10.89], [9.72, 5.07, 6.46], [6.06, 5.69, 8.86], [9.32, 11.59, 7.41], [3.06, 11.49, 1.6], [8.82, 3.04, 7.98], [0.36, 7.74, 3.89], [7.82, 5.41, 3.87], [11.18, 0.9, 3.58], [3.56, 4.17, 9.5], [2.12, 9.41, 9.21], [10.33, 9.82, 4.59], [4.41, 4.53, 2.17], [6.25, 4.36, 11.25], [6.04, 2.4, 8.59], [8.9, 0.34, 4.79], [0.36, 5.58, 11.4]], "Ta": [[1.91, 8.91, 4.03], [0.04, 9.53, 9.21], [9.97, 4.56, 8.42], [2.1, 5.0, 5.34], [3.94, 9.49, 9.71], [3.96, 6.35, 2.27], [10.55, 9.04, 2.8], [8.23, 9.9, 8.14]], "Zr": [[5.32, 0.68, 9.63], [5.02, 4.08, 7.91], [1.34, 0.2, 2.65], [0.41, 5.9, 2.42], [7.02, 7.14, 3.08], [8.15, 9.93, 4.74], [8.45, 4.37, 2.07], [0.17, 2.94, 4.05]]}}, "density": {"method": "The volume that VASP's r²SCAN+rVV10 gave after the learned potential's quench.", "known_error": "It was 4% from the measured density (root mean square) in 45 oxide glasses and dense films.", "g_per_cm3": 7.84}, "thermal_conductivity": {"method": "Calculated by the harmonic theory of Allen and Feldman, in r²SCAN+rVV10 without spin, by our plane-wave PAW DFT code. That relaxed the cell's atoms again at its volume, to 0.003 eV/Å, and found its force constants by perturbation theory, at 500 eV and Γ. They were interpolated to 4×4×4 wavevectors, with the long-ranged forces of the Born charges. A mode's diffusivity sums its couplings to the others by the heat flux, and we gave that sum's delta function a Gaussian's standard deviation of 0.92 meV, which is four spacings of the lower half of the modes. The modes have Bose–Einstein statistics, and the structure is frozen at every temperature. Anharmonicity, the long free paths of sound waves, any electrons' heat and a film's interfaces are left out.", "known_error": "It usually reads low, and it failed its check on films. For about 55 bulk oxide glasses at room temperature, it gave a median 0.8 of the measured value, and 0.65 to 1.1 for eight in ten. About a quarter of those were measured as diffusivities, which we multiplied by our own heat capacities. For 19 oxide and nitride films the median was 0.8 too, but that range was 0.5 to 1.6, and it predicted the changes between one laboratory's films no better than assuming none. In–Zn and In–Ga–Zn oxides read 0.45 to 0.75, and no oxide of Hf or Zr could be checked. Other temperatures are nearly unchecked, and the cold values can be much lower still, as Si₃N₄'s was at 100 K.", "at_300_k_w_per_m_k": 0.583, "along_x_y_and_z_at_300_k_w_per_m_k": [0.603, 0.619, 0.527], "by_temperature_w_per_m_k": {"100 K": 0.294, "150 K": 0.403, "200 K": 0.485, "250 K": 0.542, "300 K": 0.583, "400 K": 0.633, "500 K": 0.66, "600 K": 0.676}}, "dielectric_response": {"method": "Perturbation theory in r²SCAN+rVV10 by our DFT code, on a shifted 2×2×2 mesh, with the ions' part from the harmonic modes at Γ. One soft mode can dominate that part in a cell.", "known_error": "These weren't themselves checked against measurements. In 356 oxide cells both constants were a median 2% above those of a method in VASP, whose static constant erred by about 25% against measured oxides. That one was 1.6 to 1.8 times too high for five of nine films with much La or Zr, and only 0.4 to 0.6 of the four highest measured constants, those of Nb₂O₅, SrTa₂O₆, LaLuO₃ and a bismuth borate.", "electronic_dielectric_constant": 4.91, "static_dielectric_constant": 26.9, "mean_born_charges_e": {"Bi": 4.2, "O": -2.61, "Ta": 5.75, "Zr": 5.24}}, "run_times": ["r²SCAN+rVV10 relaxation, perturbation theory with a field and Allen–Feldman sums in our DFT code (102 atoms): 757 s on 16 vCPUs (AMD EPYC)."]}